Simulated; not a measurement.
{"material": "amorphous Hf₂Si₂O₅N₂", "defect": "S in place of O", "method": "These results are calculated by density functional theory, in the hybrid HSE06 unless a key names another functional. The film is modelled by 6 periodic cells, with no surface, which were chosen from 12 for a low energy, a wide gap and few dangling bonds. First the learned potential PET-MAD-S 1.6 quenched them from the melt at about 70 K/ps, with springs to keep hot anions from pairing. r²SCAN then aged each by keeping whichever of over 100 local disturbances lowered it, and r²SCAN+rVV10 relaxed it to zero stress. Plain r²SCAN then relaxed its atoms once more. Each site is a random O atom of a cell. The film only relaxes about the defect, and isn't melted or annealed with it, so an impurity that was there during growth may be bonded otherwise. Our plane-wave PAW DFT code relaxed each charge at fixed volume and spin, first in r²SCAN (500 eV) from distorted starts and from the neighbouring charges' structures, and then in HSE06 (450 eV) from the best of those, at Γ. Spin–orbit coupling and zero-point motion are left out. Charged cells have Kumagai and Oba's correction, and vertical levels that of Gake et al., both in our own code, with the film's dielectric constants from perturbation theory in r²SCAN, at Γ in one to three of its cells.", "known_error": "In our tests, mostly on vacancies, H and main-group guests in oxides and nitrides, a site's thermodynamic level in HSE06 moved by 0.05 eV in VASP at the same structures (root mean square), by 0.2 in a cell four times as large, and by 0.2 with 60% more starts, which moved a mean of six sites by 0.1. Most hardly moved, and a few by 1 eV or more. Those starts moved HSE06's vertical levels by 0.4 eV, and formation energies in both HSE06 and r²SCAN by 0.2, apart from two sites in Si₃N₄. Where we compared them, HSE06's gaps of such cells lay from about 1.5 eV under measured ones (SiO₂ and AlN) to about 1 over (Nb₂O₅), so whether a level near an edge is in a real film's gap isn't settled.", "check_against_measurements": "We found no measured level of an identified defect in an amorphous nitride. In HSE06, eleven vertical levels in amorphous oxides were 0.9 eV from measured absorption, photoemission and detrapping energies (root mean square), which misses our bar of 0.6, though an absorption also has the attraction that these leave out. The error in a change was 1.2 eV, against 2.1 for predicting none. HSE06's thermodynamic levels in two silicate glasses failed against redox potentials in melts: under 80% of pairs were in order, and changes were worse than predicting none. A melt compensates each charge and these cells don't, and the errors follow the defect's charge, by about 1 eV for each unit.", "definitions": "A level is the Fermi level at which two relaxed charges are equal in energy, whatever barrier lies between them. A vertical level keeps the atoms of its first charge, and has no attraction between electron and hole. Each method's edges are its own highest filled and lowest empty levels of the same cell with nothing added. They can be tail states, and they and the film's own traps can lie on the miscoordinated atoms that a fast quench leaves. U is the level at which a charge gains an electron less that at which it loses one. It is given only at sites where every carrier is on or beside the defect, so its mean needn't be the difference of the mean levels. A carrier counts as spread if under about half of it lies in a sphere of 15 atoms' volume. So small a cell can't hold a shallow, hydrogen-like state. A state with no unpaired electron is spin-restricted. Each method has its own state of each charge, which is the lowest that it found, except that one with a spread carrier has to be 0.7 eV lower to count, and one with a carrier trapped elsewhere 0.5 eV. Charges that weren't tried can be lower, as the film itself can trap further carriers. A bond is any contact within 0.45 Å of the covalent radii's sum that no third atom bridges at over 80°. Formation energies have the Fermi level at the method's own valence edge, and exchange atoms with orthorhombic S₈ and O₂ molecules. They leave out what the glass itself gained, where undoing the defect shows a gain.", "charges_tried": ["+2", "+1", "0", "−1"], "sites": 6, "levels": [{"charges": "+2/+1", "above_valence_edge_in_hse06_ev": {"mean": 1.63, "standard_deviation": 0.62, "sites": 6}, "below_conduction_edge_in_hse06_ev": {"mean": 2.76, "standard_deviation": 0.7, "sites": 6}, "above_valence_edge_by_site_in_hse06_ev": [0.64, 1.6, 2.31, 1.21, 2.06, 1.94], "above_valence_edge_where_all_carriers_are_on_or_beside_the_defect_in_hse06_ev": {"mean": 1.71, "standard_deviation": 0.56, "sites": 3}, "above_valence_edge_in_r2scan_ev": {"mean": 0.8, "standard_deviation": 0.61, "sites": 6}, "notes_on_hse06": ["At 2 of the 6 sites a carrier lies mainly on the film's atoms beyond the defect's first neighbours at charge +2, in a trap that the film has anyway or that the defect made.", "At 1 of the 6 sites a carrier lies mainly on the film's atoms beyond the defect's first neighbours at charge +2 and +1, in a trap that the film has anyway or that the defect made."]}, {"charges": "+1/0", "above_valence_edge_in_hse06_ev": {"mean": 0.71, "standard_deviation": 0.43, "sites": 6}, "below_conduction_edge_in_hse06_ev": {"mean": 3.68, "standard_deviation": 0.48, "sites": 6}, "above_valence_edge_by_site_in_hse06_ev": [0.81, 0.33, 1.5, 0.59, 0.36, 0.66], "above_valence_edge_where_all_carriers_are_on_or_beside_the_defect_in_hse06_ev": {"mean": 0.69, "standard_deviation": 0.47, "sites": 5}, "above_valence_edge_in_r2scan_ev": {"mean": 0.16, "standard_deviation": 0.42, "sites": 6}, "notes_on_hse06": ["At 1 of the 6 sites a carrier lies mainly on the film's atoms beyond the defect's first neighbours at charge +1, in a trap that the film has anyway or that the defect made."]}, {"charges": "0/−1", "above_valence_edge_in_hse06_ev": {"mean": 3.82, "standard_deviation": 0.27, "sites": 6}, "below_conduction_edge_in_hse06_ev": {"mean": 0.56, "standard_deviation": 0.17, "sites": 6}, "above_valence_edge_by_site_in_hse06_ev": [4.15, 3.38, 3.92, 3.94, 3.92, 3.62], "above_valence_edge_in_r2scan_ev": {"mean": 3.14, "standard_deviation": 0.28, "sites": 6}, "notes_on_hse06": ["At all 6 sites a carrier lies mainly on the film's atoms beyond the defect's first neighbours at charge −1, in a trap that the film has anyway or that the defect made."]}, {"charges": "+2/0", "above_valence_edge_in_hse06_ev": {"mean": 1.17, "standard_deviation": 0.42, "sites": 6}, "below_conduction_edge_in_hse06_ev": {"mean": 3.22, "standard_deviation": 0.51, "sites": 6}, "above_valence_edge_by_site_in_hse06_ev": [0.73, 0.97, 1.9, 0.9, 1.21, 1.3], "above_valence_edge_where_all_carriers_are_on_or_beside_the_defect_in_hse06_ev": {"mean": 1.26, "standard_deviation": 0.56, "sites": 3}, "above_valence_edge_in_r2scan_ev": {"mean": 0.48, "standard_deviation": 0.42, "sites": 6}, "notes_on_hse06": ["At 3 of the 6 sites a carrier lies mainly on the film's atoms beyond the defect's first neighbours at charge +2, in a trap that the film has anyway or that the defect made."]}], "vertical_levels": [{"from_charge": "+2", "to_charge": "+1", "above_valence_edge_in_hse06_ev": {"mean": 3.61, "sites": 1}, "below_conduction_edge_in_hse06_ev": {"mean": 0.56, "sites": 1}, "above_valence_edge_by_site_in_hse06_ev": [null, 3.61, null, null, null, null], "notes_on_hse06": ["At 5 of the 6 sites there is no value, as a carrier lay away from the defect, the orbital nearest the gap wasn't the defect's, the changed state wasn't found on it, or a calculation failed. The mean leaves such sites out."]}, {"from_charge": "+1", "to_charge": "+2", "above_valence_edge_in_hse06_ev": {"mean": -0.16, "sites": 1}, "below_conduction_edge_in_hse06_ev": {"mean": 4.46, "sites": 1}, "above_valence_edge_by_site_in_hse06_ev": [null, null, -0.16, null, null, null], "notes_on_hse06": ["At 5 of the 6 sites there is no value, as a carrier lay away from the defect, the orbital nearest the gap wasn't the defect's, the changed state wasn't found on it, or a calculation failed. The mean leaves such sites out.", "At 1 of the 6 sites it lies within the valence band."]}, {"from_charge": "+1", "to_charge": "0", "above_valence_edge_in_hse06_ev": {"mean": 2.04, "standard_deviation": 0.48, "sites": 5}, "below_conduction_edge_in_hse06_ev": {"mean": 2.3, "standard_deviation": 0.57, "sites": 5}, "above_valence_edge_by_site_in_hse06_ev": [null, 1.97, 2.83, 2.03, 1.58, 1.78], "notes_on_hse06": ["At 1 of the 6 sites there is no value, as a carrier lay away from the defect, the orbital nearest the gap wasn't the defect's, the changed state wasn't found on it, or a calculation failed. The mean leaves such sites out."]}, {"from_charge": "0", "to_charge": "+1", "above_valence_edge_in_hse06_ev": {"mean": 0.37, "sites": 1}, "below_conduction_edge_in_hse06_ev": {"mean": 3.94, "sites": 1}, "above_valence_edge_by_site_in_hse06_ev": [null, null, 0.37, null, null, null], "notes_on_hse06": ["At 5 of the 6 sites there is no value, as a carrier lay away from the defect, the orbital nearest the gap wasn't the defect's, the changed state wasn't found on it, or a calculation failed. The mean leaves such sites out."]}], "u_by_charge_in_hse06_ev": {"+1": {"mean": -0.9, "standard_deviation": 0.34, "sites": 3}}, "states_in_hse06": [{"charge": "+2", "sites_by_where_its_carriers_lie": {"some trapped elsewhere in the film": 3, "on or beside the defect": 3}, "sites_where_it_is_the_lowest_of_the_charges_tried_somewhere_in_the_gap": 6, "sites_by_unpaired_electrons": {"0": 6}, "sites_with_a_new_bond_between_anions": {"N–N": 3, "N–S": 2, "O–S": 1}, "the_guests_spin_and_bonds_are_of": "the 3 of these sites with no carrier elsewhere", "bonds_of_the_added_S": {"Si": {"mean_number": 1.0, "mean_length_angstrom": 2.17}, "Hf": {"mean_number": 1.0, "mean_length_angstrom": 2.52}, "N": {"mean_number": 0.7, "mean_length_angstrom": 1.73}, "O": {"mean_number": 0.3, "mean_length_angstrom": 1.62}}, "formation_energy_in_r2scan_ev": {"mean": 3.25, "standard_deviation": 0.77, "sites": 6}}, {"charge": "+1", "sites_by_where_its_carriers_lie": {"on or beside the defect": 5, "some trapped elsewhere in the film": 1}, "sites_where_it_is_the_lowest_of_the_charges_tried_somewhere_in_the_gap": 1, "sites_by_unpaired_electrons": {"1": 6}, "sites_by_element_with_most_spin": {"S": 4, "N": 2}, "the_guests_spin_and_bonds_are_of": "the 5 of these sites with no carrier elsewhere", "spin_on_the_added_S_where_the_state_has_unpaired_electrons": {"mean": 0.6, "standard_deviation": 0.13, "sites": 5}, "bonds_of_the_added_S": {"Si": {"mean_number": 1.2, "mean_length_angstrom": 2.15}, "Hf": {"mean_number": 1.0, "mean_length_angstrom": 2.59}}, "formation_energy_in_r2scan_ev": {"mean": 4.06, "standard_deviation": 0.54, "sites": 6}}, {"charge": "0", "sites_where_it_is_the_lowest_of_the_charges_tried_somewhere_in_the_gap": 6, "sites_by_unpaired_electrons": {"0": 6}, "bonds_of_the_added_S": {"Si": {"mean_number": 1.5, "mean_length_angstrom": 2.14}, "Hf": {"mean_number": 1.2, "mean_length_angstrom": 2.62}}, "formation_energy_in_r2scan_ev": {"mean": 4.22, "standard_deviation": 0.5, "sites": 6}}, {"charge": "−1", "sites_by_where_its_carriers_lie": {"some trapped elsewhere in the film": 6}, "sites_where_it_is_the_lowest_of_the_charges_tried_somewhere_in_the_gap": 6, "sites_by_unpaired_electrons": {"1": 6}, "sites_by_element_with_most_spin": {"Hf": 6}, "spin_on_the_added_S_where_the_state_has_unpaired_electrons": {"mean": 0.01, "standard_deviation": 0.02, "sites": 6}, "bonds_of_the_added_S": {"Si": {"mean_number": 1.5, "mean_length_angstrom": 2.14}, "Hf": {"mean_number": 1.2, "mean_length_angstrom": 2.62}}, "formation_energy_in_r2scan_ev": {"mean": 7.37, "standard_deviation": 0.49, "sites": 6}}], "film": {"cells": 6, "atoms_in_a_cell": {"Hf": 20, "N": 20, "O": 50, "Si": 20}, "atoms_of_all_its_cells_by_number_of_bonds_in_r2scan": {"Hf": {"4": 2, "5": 24, "6": 61, "7": 29, "8": 3, "9": 1}, "N": {"3": 69, "4": 50, "5": 1}, "O": {"2": 114, "3": 172, "4": 14}, "Si": {"4": 116, "5": 4}}, "density_in_r2scan_rvv10_g_per_cm3": 6.23, "static_dielectric_constant_in_r2scan": 11.96, "electronic_dielectric_constant_in_r2scan": 3.82, "gap_in_hse06_ev": 4.39, "gap_in_r2scan_ev": 3.43, "cells_found_to_trap_one_hole_stably_with_nothing_added_in_hse06": "6 of 6", "level_of_that_hole_above_valence_edge_in_hse06_ev": {"mean": 0.72, "standard_deviation": 0.17, "sites": 6}, "cells_found_to_trap_one_electron_stably_with_nothing_added_in_hse06": "6 of 6", "level_of_that_electron_above_valence_edge_in_hse06_ev": {"mean": 3.81, "standard_deviation": 0.25, "sites": 6}}, "run_times": ["a batch of r²SCAN relaxations in our DFT code, 94 runs (110 atoms): 11 to 962 s each on 16 vCPUs (AMD EPYC).", "a batch of HSE06 relaxations in our DFT code, 37 runs (2 to 110 atoms): 22 to 1,219 s each on 16 vCPUs (AMD EPYC).", "a batch of HSE06 single points in our DFT code, 5 runs (110 atoms): 51 to 2,832 s each on 16 vCPUs (AMD EPYC)."]}